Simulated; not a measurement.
{"formula": "Ca3PdAg2", "space_group": "P4/mmm", "property": "optical response and colour of a metal", "method": {"name": "r²SCAN", "program": "dft", "known_error": "In our tests on 21 metals, its reflectance near 633 nm missed the measured one by 4 percentage points in the median, but by 19 to 28 in copper, TiN and AuAl₂, and in an earlier test by 38 in VN."}, "notes": ["The spectrum is that of independent particles, without local fields or spin–orbit coupling. The free electrons' damping isn't calculated, but taken as 0.1 eV. The transitions between bands are smeared by 0.1 eV, and their lifetimes, which would smooth peaks and dips, are left out.", "A reflectance is a flat surface's at normal incidence, and the colour is that of its mirror reflection in daylight. They and ε are means over polarisations. The film is free-standing and has that mean ε, and the sunlight is AM1.5G. The sphere is far smaller than the wavelength, and a value for a range is a mean over photon energy.", "r²SCAN puts the filled d bands of Ag too high, so any transitions from them begin too low, in a true metal by some tenths of an eV.", "The lowest plasmon is taken as the first energy at which ε₁ rises through zero with an ε₂ under 2, or under 5 if that zero is sharp. The strongest peak of energy loss can lie far higher. Over 8 eV ε₁ often grazes zero, so the plasmon can be many eV wide, and another zero could have counted. Its energy hasn't been tested against measurement."], "values": {"unscreened_plasma_energy_of_free_electrons_eV": 5.59, "least_unscreened_plasma_energy_over_polarisations_eV": 5.37, "polarisation_of_plasmon_and_onset": "none, as they are those of the mean ε", "lowest_plasmon_eV": 10.34, "interband_onset_eV": null, "reflectance_percent": {"450 nm": 55, "550 nm": 70, "633 nm": 74, "650 nm": 74}, "permittivity_at_633_nm": {"ε1": -11, "ε2": 7.7}, "interband_ε2": {"0.5 eV": 32, "0.75 eV": 16, "1 eV": 28, "1.25 eV": 22, "1.5 eV": 14, "2 eV": 6.8, "3 eV": 3.6, "5 eV": 3.4}, "plasmonic_quality_−ε1/ε2_at_633_nm": 1.4, "colour_CIELAB": {"L*": 87, "a*": -1, "b*": 13, "C*": 13}, "sunlight_absorbed_by_an_opaque_piece_percent": 28, "daylight_through_a_10_nm_film_percent": 51, "width_of_hyperbolic_range_eV": 0.0, "absorption_of_a_small_sphere_in_water_um2_per_um3": {"400 to 700 nm": 47, "700 to 1350 nm": 4.6}, "mean_interband_ε2_from_800_to_2500_nm": 21}, "structure": {"cell": {"a": 3.631, "c": 10.836}, "sites": [["Ca", "1a", 0, 0, 0], ["Ca", "2g", 0, 0, 0.3452], ["Pd", "1d", 0.5, 0.5, 0.5], ["Ag", "2h", 0.5, 0.5, 0.1735]], "relaxed_in": "r²SCAN", "starting_structure": "a calculated one from the Alexandria database"}, "ground_state": {"method": "r²SCAN", "program": "dft", "energy_above_hull_meV_per_atom": 27, "magnetic_order": "none"}, "notes_on_the_results": {"notes": ["The free electrons' plasma energy is 5.59 eV (5.7 across c and 5.4 along c). The mean ε₁ first rises through zero at 4.12 eV, but with an ε₂ of 2.7 that is too damped to count as a plasmon. With such a loss a zero counts only if its width is under a fifth of its energy, and this one's width is 1.68 eV. The lowest zero that is sharp, or has little loss, is the plasmon at 10.34 eV.", "Up to 8 eV, the mean ε₂ of the transitions between bands has local peaks of 28 at 1.1 eV and 4.5 at 6.0 eV. It is already over 1 at 0.3 eV, the lowest energy that is looked at, so no onset is given. A clear window, in which it stays under 1 just above the plasmon, is looked for only where the plasmon lies under 5 eV.", "At 633 nm, depending on the polarisation, it reflects 74% across c and 72% along c, a contrast of 3 points by the unrounded values.", "Between 0.5 and 5 eV, a small sphere of it in water absorbs with its most prominent peak at 3.64 eV, where its cross-section for each volume is 83 μm² per μm³ and ε is −1.5 + 3.0i. The sphere's plasmon needs ε₁ near −3.5 and a small ε₂.", "From 6.06 eV to 6.21 eV, ε₁ is negative for one polarisation and positive for another, and that is the widest of several such stretches. But to count as hyperbolic it has to be larger in size than ε₂ in both, and no such range is 0.05 eV wide. Within that stretch it comes nearest at 6.10 eV, where ε is 0.26 + 4.3i across c and −0.31 + 4.7i along c."]}, "run_times": {"this_property": ["r²SCAN single point with independent-particle optics (6 atoms, 432 k-points, 106 bands, k·p interpolation between the k-points): 73 s on 4 vCPUs (AMD EPYC)."]}}